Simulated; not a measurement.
{"formula": "C6H8Cl2O4Pb2", "space_group": "P2_1/c", "property": "spin–orbit splittings at the band edges", "method": {"name": "r²SCAN with spin–orbit coupling", "program": "dft", "known_error": "In our tests on 11 semiconductors with no atom heavier than tellurium, r²SCAN's split-off energies were typically 5% under the measured ones (in Carrier and Wei, arXiv:cond-mat/0403409), while its gaps are usually too narrow, and its spin splittings have had only one test against measurement (Sakano et al., arXiv:1205.3005)."}, "notes": ["The bands, and so the gap, were made self-consistent with spin–orbit coupling, with no atom moved.", "The crystal has an inversion, which with time reversal keeps every level twofold, so no band's spins are split.", "Coordinates of k are in the reciprocal axes of the conventional cell.", "The remaining notes are on the crystal's structure and ground state.", "The gap in r²SCAN+rVV10 is typically 20 to 30% too narrow, by our tests.", "With spin–orbit coupling a gap in r²SCAN+rVV10 is usually too narrow, so it needn't be nearer the real one than the gap without."], "values": {"r²SCAN_gap_without_the_coupling_eV": 4.26, "r²SCAN_gap_with_the_coupling_eV": 3.68, "valence_top_at": "near k = (0.1, 0, −0.54)", "conduction_bottom_at": "near k = (0.42, 0, −0.41)", "valence_spin_splitting_meV": 0, "valence_spin_splitting_coefficient_α_eV_Å": 0, "conduction_spin_splitting_meV": 0, "conduction_spin_splitting_coefficient_α_eV_Å": 0}, "structure": {"cell": {"a": 4.166, "b": 27.724, "c": 5.542, "beta": 129.88}, "sites": [["Pb", "4e", -0.026, 0.1751, 0.1742], ["H", "4e", 0.0305, 0.5412, 0.1987], ["H", "4e", 0.1396, 0.5397, 0.7013], ["H", "4e", 0.2511, 0.0701, 0.8261], ["H", "4e", 0.4563, 0.5141, 0.2602], ["C", "4e", 0.0728, 0.5576, 0.8408], ["C", "4e", 0.1257, 0.5231, 0.0775], ["C", "4e", 0.3364, 0.6025, 0.9782], ["O", "4e", 0.4506, 0.6219, 0.8367], ["O", "4e", 0.4482, 0.6195, 0.2349], ["Cl", "4e", 0.0877, 0.2133, 0.7309]], "relaxed_in": "r²SCAN+rVV10", "starting_structure": "a measured one from the Crystallography Open Database"}, "ground_state": {"method": "r²SCAN+rVV10", "program": "dft", "energy_above_hull_meV_per_atom": 83, "magnetic_order": "none"}, "notes_on_the_results": {"notes": ["Without the coupling, neither edge is a threefold level that lies clear of the other bands, so no split-off energy is given."]}, "run_times": {"this_property": ["r²SCAN single point, 2 runs (44 atoms): 15 s (28 k-points) and 21 s (84 k-points) on 16 vCPUs (AMD EPYC).", "r²SCAN single point with band energies, 4 runs (44 atoms, 28 k-points): from 14 s (bands at 20 k-points) to 24 s (bands at 87 k-points) on 16 vCPUs (AMD EPYC), summing to 73 s.", "r²SCAN+SOC single point with band energies (44 atoms, 28 k-points, with a search for the band edges over many further k-points): 53 s on 16 vCPUs (AMD EPYC).", "Together these used 43 vCPU-minutes."]}}